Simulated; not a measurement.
{"formula": "Ir2Pt3", "space_group": "R-3m", "property": "relaxed structure and formation energy", "method": {"name": "r²SCAN", "program": "dft", "known_error": "On alloys and other crystals with few anions or none in our tests, it missed measured formation enthalpies by 0.05 eV per atom and volumes by 1.5% on average. Its competing phases and elements may have used any of our builds. Put on one zero, their energies agreed within 0.13 meV per atom in nine of ten, but about one magnetic run in fifty ended in another state."}, "notes": ["A learned potential took the relaxation's first steps, and DFT finished it. No distortion of lower symmetry was looked for, except any that an order of spins or orbitals brings, so the crystal may be unstable against one.", "The values with spin–orbit coupling rest on a further run, with no atom moved. All the others leave it out.", "The hull is built from a list of measured and predicted phases of these elements, in the same method. Most of those were relaxed by a learned potential and then loosely by DFT, which in a few left the potential's cell as it was.", "In our tests the cohesive energies of 22 transition metals missed by 0.4 eV per atom on average, and a compound carries its elements' errors in proportion.", "The states at the Fermi level are averaged over about 0.1 eV.", "A label such as Pt1 counts that element's sites, in the structure's order.", "The formation energy is relative to fcc Ir and fcc Pt.", "Our list of phases has no other structure of this formula, so none was compared."], "values": {"formation_energy_eV_per_atom": 0.015, "energy_above_hull_meV_per_atom": 15, "cohesive_energy_eV_per_atom": 6.24, "band_gap_eV": 0.0, "states_at_fermi_level_per_eV_per_atom": 1.23, "unenhanced_sommerfeld_coefficient_mJ_per_K2_per_mol_of_atoms": 2.91, "density_g_per_cm3": 21.67, "volume_Å3_per_atom": 14.86, "magnetic_order": "none", "formation_energy_with_spin_orbit_eV_per_atom": 0.018, "band_gap_with_spin_orbit_eV": 0.0, "states_at_fermi_level_with_spin_orbit_per_eV_per_atom": 1.24, "dimensions_of_bonding": 3, "is_polar": false, "nearest_neighbours_Å": {"Ir–Ir": 2.65, "Pt–Pt": 2.76}, "neighbours": {"Ir": "9 Ir (3 at 2.65 and 6 at 2.76 Å) and 3 Pt at 2.76 Å [cuboctahedron]", "Pt1": "12 Pt (6 at 2.76 and 6 at 2.82 Å) [cuboctahedron]", "Pt2": "9 Pt (6 at 2.76 and 3 at 2.82 Å) and 3 Ir at 2.76 Å [cuboctahedron]"}, "lowest_mixture_of_other_formulas": [{"formula": "Pt", "share_of_atoms": 0.6}, {"formula": "Ir", "share_of_atoms": 0.4}], "energy_above_that_mixture_meV_per_atom": 15}, "structure": {"cell": {"a": 2.757, "c": 33.862}, "sites": [["Ir", "6c", 0, 0, 0.198], ["Pt", "3a", 0, 0, 0], ["Pt", "6c", 0, 0, 0.4021]], "relaxed_in": "r²SCAN", "before_relaxation": {"source": "a calculated one from the Alexandria database", "space_group": "R-3m", "cell": {"a": 2.778, "c": 34.15}, "sites": [["Ir", "6c", 0, 0, 0.1981], ["Pt", "3a", 0, 0, 0], ["Pt", "6c", 0, 0, 0.4022]]}}, "notes_on_the_results": {"notes": ["The relaxed crystal is itself among the listed phases, one from Alexandria.", "No lower state came from starting with parallel or opposed spins."]}, "run_times": {"relaxation_and_ground_state": ["The learned potential PET-MAD, first guess at the structure, which DFT may not use (5 atoms): 10 s on 4 vCPUs (AMD EPYC).", "r²SCAN single point, 14 runs: from 7 s to 22 s (both of those: 5 atoms, 512 k-points, spin-polarised, light settings) on 4 vCPUs, summing to 3.5 min.", "r²SCAN single point, 3 runs (10 atoms, 256 k-points, spin-polarised, light settings): 11 to 22 s each on 16 vCPUs (Intel Xeon), summing to 49 s.", "r²SCAN relaxation (5 atoms, 675 k-points, 4 steps): 18 s on 4 vCPUs (Intel Xeon).", "r²SCAN relaxation (5 atoms, 1,568 k-points, 4 steps): 8 s on 16 vCPUs (Intel Xeon).", "r²SCAN single point with band energies (5 atoms, 675 k-points, bands at 315 k-points): 18 s on 4 vCPUs (AMD EPYC).", "r²SCAN single point with density of states (5 atoms, 289 k-points, 2,312-point k-mesh for the density of states): 13 s on 4 vCPUs (AMD EPYC).", "r²SCAN+SOC single point with density of states (5 atoms, 289 k-points, 2,312-point k-mesh for the density of states): 10 s on 16 vCPUs (AMD EPYC).", "Together these used 36 vCPU-minutes."]}}